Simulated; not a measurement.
{"formula": "Sc2AuSi2", "space_group": "P4/mbm", "property": "optical response and colour of a metal", "method": {"name": "r²SCAN", "program": "dft", "known_error": "In our tests on 21 metals, its reflectance near 633 nm missed the measured one by 4 percentage points in the median, but by 19 to 28 in copper, TiN and AuAl₂, and in an earlier test by 38 in VN."}, "notes": ["The spectrum is that of independent particles, without local fields or spin–orbit coupling. The free electrons' damping isn't calculated, but taken as 0.1 eV. The transitions between bands are smeared by 0.1 eV, and their lifetimes, which would smooth peaks and dips, are left out.", "A reflectance is a flat surface's at normal incidence, and the colour is that of its mirror reflection in daylight. They and ε are means over polarisations. The film is free-standing and has that mean ε, and the sunlight is AM1.5G. The sphere is far smaller than the wavelength, and a value for a range is a mean over photon energy.", "r²SCAN puts the filled d bands of Au too high, so any transitions from them begin too low, in a true metal by some tenths of an eV.", "The lowest plasmon is taken as the first energy at which ε₁ rises through zero with an ε₂ under 2, or under 5 if that zero is sharp. The strongest peak of energy loss can lie far higher. Over 8 eV ε₁ often grazes zero, so the plasmon can be many eV wide, and another zero could have counted. Its energy hasn't been tested against measurement."], "values": {"unscreened_plasma_energy_of_free_electrons_eV": 3.44, "least_unscreened_plasma_energy_over_polarisations_eV": 3.28, "polarisation_of_plasmon_and_onset": "none, as they are those of the mean ε", "lowest_plasmon_eV": 15.99, "interband_onset_eV": null, "reflectance_percent": {"450 nm": 46, "550 nm": 46, "633 nm": 49, "650 nm": 49}, "permittivity_at_633_nm": {"ε1": 3.7, "ε2": 18}, "interband_ε2": {"0.5 eV": 24, "0.75 eV": 25, "1 eV": 23, "1.25 eV": 24, "1.5 eV": 21, "2 eV": 18, "3 eV": 15, "5 eV": 11}, "colour_CIELAB": {"L*": 74, "a*": 0, "b*": 0, "C*": 1}, "sunlight_absorbed_by_an_opaque_piece_percent": 49, "daylight_through_a_10_nm_film_percent": 26, "width_of_hyperbolic_range_eV": 0.0, "absorption_of_a_small_sphere_in_water_um2_per_um3": {"400 to 700 nm": 14, "700 to 1350 nm": 5.3}, "mean_interband_ε2_from_800_to_2500_nm": 23}, "structure": {"cell": {"a": 6.532, "c": 4.084}, "sites": [["Sc", "4g", 0.1718, 0.6718, 0], ["Au", "2b", 0, 0, 0.5], ["Si", "4h", 0.3728, 0.8728, 0.5]], "relaxed_in": "r²SCAN", "starting_structure": "a calculated one from the Alexandria database"}, "ground_state": {"method": "r²SCAN", "program": "dft", "energy_above_hull_meV_per_atom": 11, "magnetic_order": "none"}, "notes_on_the_results": {"notes": ["The free electrons' plasma energy is 3.44 eV (3.5 across c and 3.3 along c). The mean ε₁ first rises through zero at 0.65 eV, but with an ε₂ of 26 that is too damped to count as a plasmon. The lowest zero that is sharp, or has little loss, is the plasmon at 15.99 eV.", "The mean ε₂ of the transitions between bands is already over 1 at 0.3 eV, the lowest energy that is looked at, so no onset is given. A clear window, in which it stays under 1 just above the plasmon, is looked for only where the plasmon lies under 5 eV.", "At 633 nm, depending on the polarisation, it reflects 51% across c and 44% along c, a contrast of 8 points by the unrounded values.", "The absorption of a small sphere of it in water has no strong, clear peak between 0.5 and 5 eV, but rises to 45 μm² per μm³ by 5 eV. The sphere's plasmon needs ε₁ near −3.5 and a small ε₂.", "From 4.56 eV to 6.08 eV, ε₁ is negative for one polarisation and positive for another, and that is the widest of several such stretches. But to count as hyperbolic it has to be larger in size than ε₂ in both, and no such range is 0.05 eV wide. Within that stretch it comes nearest at 5.82 eV, where ε is −1.9 + 9.4i across c and 2.0 + 9.9i along c."]}, "run_times": {"this_property": ["r²SCAN single point with independent-particle optics (10 atoms, 350 k-points, 175-point k-mesh for the optics, 122 bands, k·p interpolation between the k-points): 67 s on 4 vCPUs (AMD EPYC)."]}}